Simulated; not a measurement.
{"material": "amorphous SiO₂/largely crystalline HfO₂ with an oxide layer of 75% Pr and 25% Zr", "family": "dipole layers between amorphous silica and largely crystalline hafnia", "design": {"dopant": "Zr", "codopant": "Pr", "share": 75}, "added_cations_1e14_per_cm2": {"Pr": 5.44, "Zr": 1.81}, "method": "Learned potentials made this structure. NEP89 quenched the two films, and PET-MAD relaxed them, and then, with every mass set to 25 u, melted the middle of the stack at 5000 K, held it at 3200 K for 4.5 ps, cooled it to 1400 K in 9 ps and then to 100 K, and relaxed it. r²SCAN in our DFT code at 500 eV (PAW, Γ point, dipole correction) then relaxed it for up to 12 steps, towards 0.12 eV/Å. Atoms tagged 0 stayed where the potentials put them, and those tagged 2 moved as one body. The undoped stacks' and crystalline oxides' values were calculated beforehand in our DFT code, with the same PAW files. A threshold shift is the vacuum step of a blank, which is the same stack with a layer of HfO₂, less this stack's. The learned potential is poor for open 4f shells, so it melted La in place of Pr, and only the DFT relaxation tells the two apart. There Pr is trivalent, with its 4f electrons held in the core, so their levels are left out of the gap.", "check_against_measurements": "This method missed its check: for six elements, differences between mean shifts were 0.32 V off, where 0.25 was allowed and predicting no change gives 0.44. That supports a large change's direction, and not its size. The other quantities are unchecked. No measured shift was compared for Pr. No measured shift was compared for Zr.", "limits": "There is no silicon channel, gate metal or fixed charge, and the layer was put at the interface by hand. The potentials have no explicit long-range electrostatics. PET-MAD's energies favour large dipoles more than r²SCAN's do, so it probably exaggerates differences between layers. The slab's free faces can set its gap. The melt's height is fixed by an assumed volume for each oxide, which the added thickness mostly repeats.", "note": "This is one small glass. Its step scatters from glass to glass by 0.6 to 1.2 V, depending on the layer, so only the mean of many is a prediction. A state's shares are as our DFT code divides it among the atoms, and another division would give other shares.", "caution": "Some of these results are doubtful; see the notes after them.", "zero_of_the_shifts": "The blank only adds HfO₂ to HfO₂, which should shift nothing, yet its vacuum step lies 0.26 ± 0.05 V from that of the stack with no layer, for an unknown cause. So the zero of these shifts is unsure by about that much, and those from the blank were mostly more negative than the measured ones.", "threshold_shift_of_all_cells_V": {"mean": -0.411, "standard_error": 0.062, "cells": 128, "mean_from_the_stack_with_no_layer": -0.146}, "r2SCAN": {"vacuum_step_hafnia_less_silica_eV": -1.736, "slab_gap_eV": 3.739, "highest_filled_state_shares": {"O": 0.94, "Si": 0.02, "Hf": 0.01, "Pr": 0.02, "Zr": 0.01}, "lowest_empty_state_shares": {"O": 0.48, "Si": 0.0, "Hf": 0.52, "Pr": 0.0, "Zr": 0.0}, "threshold_shift_V": -0.041, "largest_force_left_eV_per_angstrom": 0.066, "dopants": {"Pr": {"effective_coordination_number": 6.24, "oxygen_bond_angstrom": 2.442, "share_of_its_oxygens_on_Si": 0.58, "share_of_its_oxygens_on_Hf": 0.58}, "Zr": {"effective_coordination_number": 5.18, "oxygen_bond_angstrom": 2.094, "share_of_its_oxygens_on_Si": 0.18, "share_of_its_oxygens_on_Hf": 0.73}}, "Si_O_Si_bridges": 40, "oxygens_on_one_Si": 16, "O_O_bonds": 0}, "structure_from_the_learned_potentials": {"cell_angstrom": [10.5, 10.5, 30.0], "elements": "O O Si O Si Si Si O O O O Si O O O O O O O Si O Si O Si O Si Si O O Si O Si O O O O O Si O O Si O Si Si O O Si O O O O Si Si O O O Si O Si O O O O O O O O Si O Si Si O O O O O Hf O O Hf Hf Hf O O Hf O O O O O Hf O O Hf Hf Hf Hf O O O O O Hf O Hf O O O Hf O O O O O O O Hf Hf Hf Hf Hf O Hf Hf O O O O O O Hf O O Hf O O O Hf O O Hf O O O Pr Zr O O O O O O Pr O Pr O Pr O Pr O Zr O O Pr O", "tags": "101011100100100101101010100100100100001110111010000001001110011101100010112121111111211222211212121111211221211222221111112121111111211112211111111111111111111111111", "positions_angstrom": [[3.478, 1.251, 10.144], [4.858, 1.587, 7.761], [4.996, 6.897, 9.641], [4.294, 5.002, 6.839], [0.54, 3.718, 11.488], [2.843, 1.954, 11.473], [5.312, 8.296, 13.946], [9.667, 4.363, 6.244], [8.791, 8.791, 8.387], [0.665, 5.341, 11.315], [9.619, 6.216, 7.907], [8.195, 3.984, 6.864], [5.683, 4.126, 13.706], [8.882, 0.385, 5.292], [7.023, 5.058, 6.508], [9.692, 3.27, 10.72], [2.601, 3.229, 6.028], [1.46, 4.219, 15.829], [0.712, 3.5, 13.081], [2.325, 1.642, 6.128], [2.365, 7.376, 12.704], [7.65, 1.052, 6.138], [6.284, 0.134, 10.601], [9.894, 7.629, 8.643], [4.963, 6.87, 13.147], [5.708, 5.776, 7.096], [1.197, 8.036, 6.367], [1.291, 7.757, 15.751], [0.794, 8.129, 7.965], [0.125, 5.529, 6.813], [2.245, 1.267, 12.806], [8.999, 10.402, 8.393], [2.305, 1.253, 7.731], [9.076, 6.918, 15.915], [0.942, 1.291, 5.386], [7.701, 0.554, 7.69], [5.988, 5.991, 8.684], [3.509, 1.893, 8.638], [8.118, 8.97, 11.536], [4.114, 6.171, 10.803], [4.157, 3.75, 13.353], [0.524, 9.231, 5.515], [6.523, 9.212, 11.241], [1.251, 4.37, 17.458], [1.787, 2.976, 10.82], [8.339, 3.732, 8.461], [3.601, 6.454, 12.323], [3.242, 3.494, 8.648], [4.696, 9.592, 7.204], [5.389, 7.23, 6.434], [7.774, 2.646, 6.085], [4.857, 0.524, 6.503], [4.173, 8.086, 7.112], [8.613, 5.606, 10.59], [3.883, 7.493, 8.606], [3.593, 0.827, 5.519], [8.375, 4.031, 10.08], [9.218, 4.691, 14.306], [9.921, 6.389, 11.199], [1.544, 5.079, 7.473], [6.196, 0.616, 5.605], [8.878, 0.743, 12.613], [3.193, 4.996, 12.977], [5.956, 7.944, 10.401], [0.556, 6.672, 5.747], [9.244, 0.286, 9.962], [10.264, 7.552, 10.189], [10.387, 0.167, 5.872], [2.803, 8.039, 6.251], [2.924, 4.26, 7.243], [9.355, 10.12, 11.491], [10.269, 0.291, 7.483], [4.963, 2.753, 21.402], [8.407, 1.019, 21.915], [6.052, 4.493, 22.884], [8.302, 1.248, 18.2], [1.778, 6.239, 23.861], [4.983, 6.215, 21.416], [10.124, 4.366, 17.598], [1.703, 6.33, 20.105], [5.433, 4.142, 15.878], [6.653, 2.545, 18.245], [6.668, 7.799, 14.716], [7.69, 6.313, 20.349], [9.463, 0.99, 23.639], [3.082, 7.829, 19.916], [3.028, 1.046, 19.969], [6.051, 0.992, 22.891], [8.249, 2.74, 23.986], [3.107, 7.991, 23.822], [6.94, 6.245, 22.266], [5.767, 8.504, 17.384], [0.491, 0.691, 20.178], [1.778, 9.736, 23.864], [4.039, 7.997, 21.957], [6.941, 2.742, 22.266], [1.627, 2.569, 20.156], [8.247, 6.235, 23.981], [7.442, 2.747, 20.194], [2.044, 0.867, 15.535], [4.081, 8.775, 14.841], [8.457, 8.116, 21.901], [9.465, 4.491, 23.626], [10.202, 6.019, 19.734], [8.774, 3.983, 16.096], [3.103, 0.988, 23.812], [0.026, 2.733, 22.923], [0.021, 8.934, 18.495], [6.941, 9.742, 22.269], [8.449, 4.426, 21.877], [10.123, 3.061, 20.05], [8.246, 9.736, 23.992], [0.025, 6.238, 22.925], [0.025, 9.736, 22.934], [6.05, 7.992, 22.893], [0.738, 4.486, 24.699], [4.012, 4.495, 21.98], [4.028, 0.953, 21.937], [10.006, 8.55, 16.508], [8.757, 4.629, 19.758], [1.414, 2.474, 14.682], [7.62, 4.458, 18.113], [9.463, 7.991, 23.635], [9.208, 7.879, 19.946], [3.105, 4.492, 23.811], [5.711, 0.729, 18.235], [5.079, 9.728, 21.33], [2.592, 9.727, 21.929], [9.88, 2.255, 15.352], [5.027, 5.971, 16.553], [7.165, 9.826, 18.074], [2.526, 4.445, 20.402], [0.738, 0.991, 24.708], [9.083, 1.241, 20.013], [0.632, 8.076, 20.737], [8.172, 7.884, 18.14], [7.951, 9.804, 20.037], [1.777, 2.738, 23.859], [0.736, 7.985, 24.706], [8.246, 9.833, 16.384], [1.727, 9.569, 19.809], [7.097, 2.806, 16.248], [4.862, 3.211, 17.555], [2.51, 2.582, 22.022], [3.416, 7.716, 17.01], [8.682, 0.646, 14.754], [7.152, 5.215, 15.567], [2.611, 9.661, 18.009], [6.882, 1.074, 14.281], [10.187, 9.686, 14.815], [9.578, 6.851, 12.692], [0.294, 9.615, 11.916], [0.684, 6.008, 14.195], [4.184, 2.724, 12.1], [6.621, 1.731, 12.133], [3.651, 3.172, 14.791], [1.74, 9.535, 13.683], [7.092, 3.632, 10.923], [7.504, 5.84, 13.264], [5.723, 9.269, 12.703], [6.997, 7.028, 16.608], [1.929, 5.736, 18.062], [1.849, 2.989, 18.146], [3.474, 1.167, 17.412], [2.554, 6.327, 22.025]]}, "structure_after_r2SCAN": {"cell_angstrom": [10.5, 10.5, 30.0], "elements": "O O Si O Si Si Si O O O O Si O O O O O O O Si O Si O Si O Si Si O O Si O Si O O O O O Si O O Si O Si Si O O Si O O O O Si Si O O O Si O Si O O O O O O O O Si O Si Si O O O O O Hf O O Hf Hf Hf O O Hf O O O O O Hf O O Hf Hf Hf Hf O O O O O Hf O Hf O O O Hf O O O O O O O Hf Hf Hf Hf Hf O Hf Hf O O O O O O Hf O O Hf O O O Hf O O Hf O O O Pr Zr O O O O O O Pr O Pr O Pr O Pr O Zr O O Pr O", "tags": "101011100100100101101010100100100100001110111010000001001110011101100010112121111111211222211212121111211221211222221111112121111111211112211111111111111111111111111", "positions_angstrom": [[3.455, 1.143, 10.082], [4.858, 1.587, 7.761], [4.962, 6.849, 9.626], [4.294, 5.002, 6.839], [0.518, 3.629, 11.391], [2.756, 1.808, 11.388], [5.283, 8.146, 13.808], [9.667, 4.363, 6.244], [8.791, 8.791, 8.387], [0.624, 5.263, 11.255], [9.619, 6.216, 7.907], [8.195, 3.984, 6.864], [5.642, 3.932, 13.526], [8.882, 0.385, 5.292], [7.023, 5.058, 6.508], [9.647, 3.204, 10.671], [2.601, 3.229, 6.028], [1.347, 4.056, 15.591], [0.754, 3.401, 12.965], [2.325, 1.642, 6.128], [2.289, 7.243, 12.601], [7.65, 1.052, 6.138], [6.219, 0.085, 10.538], [9.894, 7.629, 8.643], [4.909, 6.737, 13.0], [5.708, 5.776, 7.096], [1.197, 8.036, 6.367], [1.259, 7.577, 15.52], [0.794, 8.129, 7.965], [0.125, 5.529, 6.813], [2.148, 1.097, 12.695], [8.999, 10.402, 8.393], [2.305, 1.253, 7.731], [9.143, 6.565, 15.695], [0.942, 1.291, 5.386], [7.701, 0.554, 7.69], [5.988, 5.991, 8.684], [3.509, 1.893, 8.638], [8.063, 8.955, 11.487], [4.038, 6.054, 10.704], [4.085, 3.609, 13.259], [0.524, 9.231, 5.515], [6.47, 9.168, 11.189], [1.246, 4.154, 17.22], [1.721, 2.837, 10.698], [8.339, 3.732, 8.461], [3.529, 6.324, 12.224], [3.242, 3.494, 8.648], [4.696, 9.592, 7.204], [5.389, 7.23, 6.434], [7.774, 2.646, 6.085], [4.857, 0.524, 6.503], [4.173, 8.086, 7.112], [8.589, 5.576, 10.521], [3.883, 7.493, 8.606], [3.593, 0.827, 5.519], [8.343, 3.993, 10.073], [9.129, 4.418, 13.967], [9.894, 6.345, 11.151], [1.544, 5.079, 7.473], [6.196, 0.616, 5.605], [8.762, 0.725, 12.595], [3.137, 4.87, 12.898], [5.934, 7.857, 10.404], [0.556, 6.672, 5.747], [9.219, 0.297, 9.958], [10.276, 7.525, 10.18], [10.387, 0.167, 5.872], [2.803, 8.039, 6.251], [2.924, 4.26, 7.243], [9.285, 10.111, 11.479], [10.269, 0.291, 7.483], [5.081, 2.475, 21.074], [8.533, 0.754, 21.598], [6.168, 4.212, 22.556], [8.364, 0.882, 17.886], [1.893, 5.959, 23.533], [5.092, 5.937, 21.09], [10.127, 4.146, 17.441], [1.787, 6.07, 19.835], [5.44, 3.934, 15.701], [6.754, 2.242, 17.933], [6.662, 7.592, 14.492], [7.773, 6.015, 20.034], [9.578, 0.71, 23.311], [3.168, 7.55, 19.593], [3.112, 0.81, 19.646], [6.166, 0.712, 22.564], [8.364, 2.46, 23.658], [3.223, 7.71, 23.495], [7.056, 5.965, 21.938], [5.749, 8.148, 17.288], [0.59, 0.432, 19.909], [1.894, 9.456, 23.537], [4.158, 7.718, 21.626], [7.057, 2.461, 21.939], [1.704, 2.31, 19.862], [8.362, 5.954, 23.654], [7.556, 2.441, 19.867], [2.071, 0.677, 15.349], [4.073, 8.589, 14.752], [8.565, 7.805, 21.593], [9.58, 4.211, 23.298], [10.289, 5.746, 19.505], [8.81, 3.864, 15.828], [3.219, 0.708, 23.484], [0.142, 2.452, 22.595], [0.031, 8.74, 18.245], [7.057, 9.462, 21.942], [8.566, 4.136, 21.554], [10.201, 2.76, 19.746], [8.362, 9.456, 23.664], [0.141, 5.958, 22.598], [0.14, 9.456, 22.606], [6.166, 7.712, 22.565], [0.854, 4.205, 24.371], [4.124, 4.216, 21.652], [4.139, 0.682, 21.609], [9.963, 8.295, 16.294], [8.852, 4.342, 19.415], [1.308, 2.246, 14.527], [7.624, 4.196, 17.833], [9.579, 7.71, 23.307], [9.302, 7.583, 19.657], [3.221, 4.212, 23.483], [5.742, 0.457, 17.935], [5.18, 9.452, 21.005], [2.702, 9.456, 21.605], [9.862, 2.075, 15.202], [5.004, 5.739, 16.314], [7.113, 9.5, 17.891], [2.617, 4.176, 20.098], [0.853, 0.71, 24.38], [9.18, 0.941, 19.686], [0.73, 7.816, 20.441], [8.258, 7.596, 17.878], [7.954, 9.519, 19.826], [1.892, 2.457, 23.531], [0.852, 7.705, 24.378], [8.065, 9.427, 16.139], [1.812, 9.326, 19.518], [7.233, 2.549, 15.962], [4.955, 2.938, 17.348], [2.632, 2.313, 21.707], [3.408, 7.448, 16.807], [8.501, 0.495, 14.732], [7.133, 5.006, 15.333], [2.662, 9.426, 17.741], [6.688, 0.775, 14.2], [10.127, 9.62, 14.772], [9.503, 6.778, 12.63], [0.211, 9.592, 11.905], [0.634, 5.809, 13.993], [4.091, 2.579, 12.016], [6.526, 1.648, 12.1], [3.634, 3.026, 14.705], [1.681, 9.367, 13.642], [7.091, 3.648, 11.002], [7.421, 5.604, 13.0], [5.621, 9.186, 12.612], [7.007, 6.807, 16.346], [1.958, 5.513, 17.79], [1.891, 2.768, 17.848], [3.527, 0.955, 17.148], [2.679, 6.052, 21.715]]}, "notes_on_the_results": {"known_limit": "Where our DFT code holds a lanthanide's 4f shell in the core, it uses pslibrary's PAW files with an added f projector. That projector was set by agreement with VASP, so a repeat in VASP isn't wholly independent. "}, "run_times": ["melt and quench of 2 cells with the learned potential PET-MAD, 64 runs (165 atoms): 2,134 to 5,197 s each on 4 vCPUs (AMD EPYC, Intel Xeon).", "r²SCAN relaxation in our DFT code, 128 runs (165 atoms): 143 to 984 s each on 16 vCPUs (AMD EPYC, Intel Xeon).", "HSE06 single point in our DFT code, 4 runs (165 atoms): 661 to 1,002 s each on 16 vCPUs (AMD EPYC, Intel Xeon)."]}